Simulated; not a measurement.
{"formula": "Cs2MnSiO4", "space_group": "Cmc2_1", "property": "magnetic ground state among collinear orders", "method": {"name": "r²SCAN+U (U = 1.7 eV on Mn)", "program": "dft", "known_error": "On oxides and halides with a U in our tests, it told rightly whether a magnet has a net moment or is an antiferromagnet in 158 of 184, missed measured ordered moments by 0.3 μB on average, and gave an order to 10 of 11 that really have none. Its competing phases and elements may have used any of our builds. Put on one zero, their energies agreed within 0.13 meV per atom in nine of ten, but about one magnetic run in fifty ended in another state."}, "notes": ["The moments are spins alone, and a site's is that within a sphere whose radius is about 0.4 of its atom's shortest bond.", "A label such as O1 counts that element's sites, in the structure's order.", "In our tests on oxides of divalent Mn or Ni, the gap in r²SCAN with a U was mostly too narrow, by up to 1.8 eV."], "caution": "Some of these results are doubtful; see the notes after them.", "values": {"magnetic_order": "antiferromagnetic", "kind_of_order_is_decided_in_this_method": true, "net_moment_μB_per_formula_unit": 0.0, "site_moments_μB": {"Mn": [3.98, -3.98], "O1": [0.04, -0.04], "O2": [0.04, -0.04], "O3": [0.04, -0.04]}, "list_of_orders": [{"order": "the ground state's order (spins opposed in all of the Mn–Mn pairs at 5.19 Å, none at 5.96 Å and all at 6.61 Å)", "energy_meV_per_magnetic_atom": -1.9}, {"order": "spins opposed in all of the Mn–Mn pairs at 5.19 Å, none at 5.96 Å and none at 6.61 Å", "energy_meV_per_magnetic_atom": -1.6}, {"order": "spins opposed in half of the Mn–Mn pairs at 5.19 Å, all at 5.96 Å and none at 6.61 Å", "energy_meV_per_magnetic_atom": -1.4}, {"order": "spins opposed in half of the Mn–Mn pairs at 5.19 Å, all at 5.96 Å and half at 6.61 Å", "energy_meV_per_magnetic_atom": -1.2}, {"order": "parallel spins", "energy_meV_per_magnetic_atom": 0}]}, "structure": {"cell": {"a": 5.955, "b": 12.579, "c": 8.212}, "sites": [["Cs", "4a", 0, 0.0776, 0], ["Cs", "4a", 0, 0.4099, 0.1446], ["Mn", "4a", 0, 0.2057, 0.4197], ["Si", "4a", 0, 0.3064, 0.7076], ["O", "4a", 0, 0.1771, 0.6716], ["O", "4a", 0, 0.3577, 0.522], ["O", "8b", 0.2229, 0.3455, 0.8067]], "relaxed_in": "r²SCAN+U (U = 1.7 eV on Mn)", "starting_structure": "a calculated one from the Open Quantum Materials Database"}, "ground_state": {"method": "r²SCAN+U", "program": "dft", "energy_above_hull_meV_per_atom": 0}, "notes_on_the_results": {"notes": ["By their coarse meshes of k-points, the list's energies can be several meV off.", "Spins are opposed in all of the Mn–Mn pairs at 5.19 Å and in none at 5.96 Å. The spins form alternating (001) layers, 4.1 Å apart.", "This is the lowest state found from nine collinear starts. The list's distances and energies, per Mn, are from rougher runs with fewer k-points, on the structure relaxed from parallel spins. With the full k-points, and relaxed only where that promised a gain, this state lies 1.9 meV per Mn below parallel spins. Relaxing this order promised next to no gain, so its structure is the one to which the parallel start relaxed. The list leaves out further states, from −1.1 up."]}}